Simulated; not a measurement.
{"formula": "Hf2Ni9Sn", "space_group": "P4/mmm", "property": "plasma frequency and Fermi velocity", "method": {"name": "r²SCAN", "program": "The DFT code and BoltzTraP2 26.3.1", "known_error": "In our tests on 28 metals, its plasma frequencies missed the measured ones by 13% in the median and were mostly too high, most of all in the magnets Fe and FeSn, at 1.7 and 2.6 times the measured."}, "notes": ["BoltzTraP2 interpolated the bands from 355 irreducible k-points. The sums over the Fermi surface are at 300 K, without spin–orbit coupling. The plasma frequency is Drude's, unscreened. All electrons are taken to have one mean free path λ, which isn't calculated. Correlations that make electrons heavier are left out."], "structure": {"cell": {"a": 3.695, "c": 11.048}, "sites": [["Hf", "2g", 0, 0, 0.3331], ["Ni", "1c", 0.5, 0.5, 0], ["Ni", "2e", 0, 0.5, 0.5], ["Ni", "2h", 0.5, 0.5, 0.3322], ["Ni", "4i", 0, 0.5, 0.167], ["Sn", "1a", 0, 0, 0]], "relaxed_in": "r²SCAN", "starting_structure": "a calculated one from the Alexandria database"}, "values": {"plasma_frequency_eV": 1.97, "rms_fermi_velocity_1e5_m_per_s": 3.47, "resistivity_times_mean_free_path_1e-16_ohm_m2": 47.0, "lowest_plasma_frequency_eV": 1.02, "highest_plasma_frequency_eV": 2.3, "resistivity_times_mean_free_path_along_best_axis_1e-16_ohm_m2": 34.6, "resistivity_times_mean_free_path_along_worst_axis_1e-16_ohm_m2": 165}, "ground_state": {"method": "r²SCAN", "program": "dft", "energy_above_hull_meV_per_atom": 10, "magnetic_order": "none"}, "notes_on_the_results": {"notes": ["The plasma frequency is 2.30 eV in the ab plane and 1.02 along c, with a root mean square of 1.97. On their own k-mesh, these sums have 0.15 states per eV and atom at the Fermi level.", "The resistivity times λ is 34.6 × 10⁻¹⁶ Ω m² in the ab plane and 165 along c, with a harmonic mean of 47.0."]}, "run_times": {"this_property": ["r²SCAN single point with band energies (12 atoms, 288 k-points, bands at 60 k-points): 25 s on 4 vCPUs (AMD EPYC).", "r²SCAN single point with band energies, 4 runs (12 atoms, 288 k-points): from 12 s (bands at 140 k-points) to 28 s (bands at 320 k-points) on 16 vCPUs (AMD EPYC), summing to 84 s.", "BoltzTraP2, band interpolation and Boltzmann transport, 3 runs (12 atoms, 8 bands): from 3 s (60 irreducible k-points) to 4 s (355 irreducible k-points) on 4 vCPUs (AMD EPYC), summing to 10 s.", "Together these used 25 vCPU-minutes."]}}